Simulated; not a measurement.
{"formula": "Cu2ZnSnS4", "space_group": "Pmn2_1", "property": "point defect", "of": {"defect": "Al on Sn's site"}, "method": {"name": "r²SCAN supercell at one k-point, searched from several starting structures in PBEsol, corrected for its size, and set against HSE06's band edges", "program": "VASP 6.6.1, with our DFT code for the band edges and the permittivity, and pydefect 0.10.1 for the correction", "known_error": "Twenty-four acceptors' levels were 0.26 eV from measured ones on average, and mostly too deep; formation energies were 0.5 eV off for Schottky and Frenkel pairs, nearly all in halides, and a like calculation of neutral oxygen vacancies was 0.8 eV off."}, "notes": ["Only the nearest neighbours are listed, so longer bonds may be left out.", "The remaining notes are on the crystal's structure and ground state.", "A real form can lie above another if it is made at high pressure or temperature. DFT can also misrank two forms, as r²SCAN puts rutile above anatase, and hcp Co above bcc.", "r²SCAN puts Cu's and Ag's filled d levels too high, so such a compound's gap is typically 0.6 to 1.1 eV too narrow, and can close."], "caution": "Some of these results are doubtful; see the notes after them.", "structure": {"cell": {"a": 7.607, "b": 6.615, "c": 6.304}, "sites": [["Cu", "4b", 0.2508, 0.1683, 0], ["Zn", "2a", 0, 0.3341, 0.4953], ["Sn", "2a", 0, 0.664, 0.9957], ["S", "2a", 0, 0.3177, 0.867], ["S", "2a", 0, 0.671, 0.383], ["S", "4b", 0.2432, 0.1554, 0.3628]], "relaxed_in": "r²SCAN", "starting_structure": "a calculated one from the Materials Project"}, "values": {"host_band_gap_eV": 1.22, "stable_charges": [0, -1], "transition_levels": [{"charges": "0/-1", "above_valence_band_eV": 0.07, "below_conduction_band_eV": 1.15, "kind": "shallow acceptor"}], "formation_energy_with_fermi_level_at_valence_band_top_eV": {"0": 0.81, "-1": 0.88}, "formation_energy_with_fermi_level_in_mid_gap_eV": 0.27, "growth_for_these_energies": {"favours_the_defect": "most", "chemical_potentials_from_elements_at_0_K_eV": {"Al": -2.21, "Sn": -0.14}, "in_equilibrium_with": ["the phases into which the crystal would decompose, in its place", "solid ZnS from the Materials Project", "solid Cu₃SnS₄ from Alexandria", "solid CuAlS₂ from the Materials Project"]}}, "ground_state": {"method": "r²SCAN", "program": "our DFT code", "energy_above_hull_meV_per_atom": 10, "magnetic_order": "none"}, "notes_on_the_results": {"notes": ["Charges from +1 to −1 were calculated, in a supercell of 64 atoms whose images lie 11.9 Å apart. There, at one mean-value k-point, away from Γ, VASP relaxed six defect structures with PBEsol, and then, with r²SCAN, the best at each charge that the defect held. A relaxation stops, often at its first step in the second functional, once it is predicted to gain under 4 meV more in the first or 8 meV in the second, and that gain is counted. One that runs out of steps may have up to 50 meV left. The size correction (after Kumagai and Oba) uses a static permittivity of 9.9 to 11.2 by axis, from our DFT code's perturbation theory with r²SCAN. That functional gives this crystal a direct gap of only 0.39 eV, so the permittivity is a rough one, from a coarse k-mesh that avoids the points of high symmetry.", "Aligned by the mean electrostatic potential, HSE06's valence-band top lies 0.68 eV below r²SCAN's, and its conduction-band bottom 0.13 eV above r²SCAN's, whose gap is 0.41 eV with the supercell's settings. These values leave out spin–orbit coupling, which hardly changes the ground state's gap. Unless it is said below, a deep level stays put while those edges move, so its depth changes by that edge's shift.", "The level (0/−1) is shallow: no deeper state of its hole was found by a search that began in PBEsol, and a hydrogen-like model with a calculated band mass of 0.57 free-electron masses binds it by roughly 0.07 eV.", "At a charge of −1, it has 4 S at 2.27 Å, where Sn had 4 S at 2.44 Å.", "These energies put the crystal 10 meV per atom above its competing phases of other formulas, which is within the functional's error, so it is taken as level with them, which narrows the chemical potentials' range or fixes them.", "With the Fermi level less than 0.34 eV below the conduction-band bottom its energy is below zero, so it would form until it had pushed the Fermi level back.", "The remaining notes are on the crystal's structure and ground state.", "Another structure of this formula, a measured one (COD 4328658) in space group I-4, lies 8 meV per atom below the crystal."]}, "run_times": {"this_property": ["Our DFT code, r²SCAN single point (16 atoms, 36 k-points): 27 s on 4 vCPUs (Intel Xeon).", "Our DFT code, HSE06 single point (16 atoms, 54 k-points): 2.9 min on 16 vCPUs (AMD EPYC).", "Our DFT code, r²SCAN single point with band energies (16 atoms, 64 k-points, bands at 4 k-points): 48 s on 4 vCPUs (Intel Xeon).", "Our DFT code, r²SCAN DFPT permittivity and Born charges with their ground state (16 atoms, 36 k-points): 5.3 min on 16 vCPUs (AMD EPYC).", "Our DFT code, r²SCAN DFPT Γ-point phonons with their ground state (16 atoms, 36 k-points): 75 min on 16 vCPUs (AMD EPYC).", "pydefect, finite-size charge corrections, 5 runs: 2 to 3 s each on 4 vCPUs (AMD EPYC), summing to 11 s.", "Its runs, timed or not, include those on the perfect crystal, and any on an element, but not those behind its hull of competing phases."]}}